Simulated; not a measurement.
{"formula": "SiB3", "space_group": "Imma", "property": "point defect", "of": {"defect": "C on Si's site", "site": ["Si", "8i", 0.2315, 0.25, 0.5637]}, "method": {"name": "HSE06 supercell at one k-point, with the atoms held where r²SCAN left them after a search in PBEsol, and corrected for its size", "program": "VASP 6.6.1, with our DFT code for the band gap and the permittivities, our DFT code for the step to the valence-band top, and pydefect 0.10.1 for the correction", "known_error": "This sort of defect wasn't checked systematically, but donors' levels deeper than 0.1 eV were 0.3 eV from measured ones on average, and anion vacancies' 0.5 eV. Any check of this hybrid's levels against measurement, here or in the notes, used r²SCAN's step from the supercell's highest filled level to the valence-band top. None was repeated with the hybrid's own step, which is used here. That step is calculated in our DFT code, and is taken to be the same in VASP."}, "notes": ["An electron that might trap itself beside it wasn't sought. Only the nearest neighbours are listed, so longer bonds may be left out.", "The remaining notes are on the crystal's structure and ground state.", "The gap in r²SCAN is typically 20 to 30% too narrow, by our tests."], "caution": "Some of these results are doubtful; see the notes after them.", "structure": {"cell": {"a": 8.363, "b": 12.555, "c": 6.205}, "sites": [["Si", "8h", 0, 0.1545, 0.0025], ["Si", "8i", 0.2315, 0.25, 0.5637], ["B", "8h", 0, 0.0691, 0.7286], ["B", "8h", 0, 0.0744, 0.2764], ["B", "16j", 0.1107, 0.1126, 0.5027], ["B", "16j", 0.1749, 0.0016, 0.3447]], "relaxed_in": "r²SCAN", "starting_structure": "a calculated one from the Materials Project"}, "values": {"host_band_gap_eV": 2.18, "stable_charges": [0, -1], "further_charges_may_be_stable": true, "transition_levels": [{"charges": "0/-1", "above_valence_band_eV": 1.66, "below_conduction_band_eV": 0.52}]}, "ground_state": {"method": "r²SCAN", "program": "our DFT code", "energy_above_hull_meV_per_atom": 0, "magnetic_order": "none"}, "notes_on_the_results": {"notes": ["Charges from +2 to −2 were calculated, in a supercell of 128 atoms whose images lie 10.4 Å apart. There, at one mean-value k-point, away from Γ, VASP relaxed 15 defect structures with PBEsol, and then, with r²SCAN, the best at each charge that the defect held. A relaxation stops, often at its first step in the second functional, once it is predicted to gain under 4 meV more in the first or 8 meV in the second, and that gain is counted. One that runs out of steps may have up to 50 meV left. The size correction (after Kumagai and Oba) uses a static permittivity of 8.9 to 15.3 by axis. Of two sites it is on the one that is lowest at a charge of 0, by 0.53 eV in PBEsol. Its other charges were started only there, and on another site its levels may differ.", "VASP then ran HSE06 on three of the defect's structures and on the perfect cell, with the atoms held. Those are the states that were stable in r²SCAN or might become so, and the hybrid hasn't tested any other charge. The valence-band top is the perfect cell's highest level, moved by HSE06's own step from its k-point to the true top, and the gap of 2.2 eV is HSE06's by our DFT code. The step from the perfect cell's highest filled level to the valence-band top is 0.17 eV, by two HSE06 runs in our DFT code on r²SCAN's structures: the perfect supercell at its one k-point, and the crystal's own cell on a k-mesh. Having only one k-point shifts that level, usually downwards through the exact exchange, and counting the step from it cancels that error.", "A charge of −2 isn't counted, since its last carriers may belong to the host, and stay near the defect only in so small a cell. But it may be a real state of the defect.", "As the Fermi level rises through the gap, the defect's charge seems to go from 0 to −1, then −2. (0/−1) lies 1.66 eV above the valence-band top and 0.52 eV below the conduction-band bottom. (−1/−2) isn't settled, and came out 2.04 eV above the valence-band top and 0.13 eV below the conduction-band bottom. No positive state was found to be stable in the gap.", "Counting from the valence-band top, the study from r²SCAN's energies, in the same gap, has (0/−1) at 1.70 eV.", "At a charge of 0, it has 2 B at 1.77 Å and 1 Si at 1.99 Å, where Si had 2 B at 2.03 Å and 1 Si at 2.33 Å. At a charge of −1, with one unpaired electron and 57% of the atoms' spin on one C and two Si, it has 2 B at 1.69 to 1.79 Å and 1 Si at 1.99 Å, where Si had 2 B at 2.03 Å and 1 Si at 2.33 Å, and lies 0.3 Å off the site. At a charge of −2, it has 2 B at 1.64 to 1.79 Å and 1 Si at 1.98 Å, where Si had 2 B at 2.03 Å and 1 Si at 2.33 Å, and lies 0.3 Å off the site.", "That near the conduction-band bottom, and at so high a charge, (−1/−2) may not lie in the gap at all, given the error of the correction for the cell's size."]}, "run_times": {"this_property": ["Our DFT code, r²SCAN single point (32 atoms, 32 k-points): 9 s on 4 vCPUs (AMD EPYC).", "Our DFT code, HSE06 single point with band energies (32 atoms, 36 k-points, bands at 2 k-points): 71 s on 16 vCPUs (AMD EPYC).", "Our DFT code, r²SCAN single point with band energies (32 atoms, 75 k-points, bands at 4 k-points): 5 s on 16 vCPUs (AMD EPYC).", "Our DFT code, r²SCAN DFPT Γ-point phonons, permittivity and Born charges with their ground state (32 atoms, 72 k-points, further k-points of its own for the field's response): 85 s on 16 vCPUs (AMD EPYC).", "pydefect, finite-size charge corrections, 17 runs: 2 to 3 s each on 4 vCPUs (Intel Xeon), summing to 37 s.", "Our DFT code, HSE06 single point of the perfect supercell for the step to the valence-band top (128 atoms, 1 k-point): 11 s on 16 vCPUs (Intel Xeon).", "Our DFT code, HSE06 single point with band edges for the step to the valence-band top (32 atoms, 80 k-points): 15 s on 16 vCPUs (Intel Xeon).", "Its runs, timed or not, include those on the perfect crystal, and the semilocal search for the defect's structures."]}}